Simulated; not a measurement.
{"formula": "Pt5Ga3", "space_group": "Cmmm", "property": "plasma frequency and Fermi velocity", "method": {"name": "r²SCAN", "program": "Our DFT code and BoltzTraP2 26.3.1", "known_error": "In our tests on 28 metals, its plasma frequencies missed the measured ones by 13% in the median and were mostly too high, most of all in the magnets Fe and FeSn, at 1.7 and 2.6 times the measured."}, "notes": ["BoltzTraP2 interpolated the bands from 735 irreducible k-points. The sums over the Fermi surface are at 300 K, without spin–orbit coupling. The plasma frequency is Drude's, unscreened. All electrons are taken to have one mean free path λ, which isn't calculated. Correlations that make electrons heavier are left out."], "values": {"plasma_frequency_eV": 4.9, "rms_fermi_velocity_1e5_m_per_s": 6.59, "resistivity_times_mean_free_path_1e-16_ohm_m2": 14.6, "lowest_plasma_frequency_eV": 3.43, "highest_plasma_frequency_eV": 5.93, "resistivity_times_mean_free_path_along_best_axis_1e-16_ohm_m2": 10.2, "resistivity_times_mean_free_path_along_worst_axis_1e-16_ohm_m2": 30.9}, "structure": {"cell": {"a": 7.491, "b": 8.029, "c": 3.956}, "sites": [["Pt", "2a", 0, 0, 0], ["Pt", "4e", 0.25, 0.25, 0], ["Pt", "4h", 0.2932, 0, 0.5], ["Ga", "2b", 0.5, 0, 0], ["Ga", "4j", 0, 0.2137, 0.5]], "relaxed_in": "r²SCAN", "starting_structure": "a measured one from the Crystallography Open Database"}, "ground_state": {"method": "r²SCAN", "program": "our DFT code", "energy_above_hull_meV_per_atom": 23, "magnetic_order": "none"}, "notes_on_the_results": {"notes": ["The plasma frequency is 5.93 eV along a, 5.03 along c and 3.43 along b, with a root mean square of 4.90.", "The resistivity times λ is 10.2 × 10⁻¹⁶ Ω m² along a, 13.5 along c and 30.9 along b, with a harmonic mean of 14.6.", "The remaining notes are on the crystal's structure and ground state.", "An estimate puts this formula's other structure higher. It rests on a stored DFT result in VASP's r²SCAN, shifted by a fit to the scale of our DFT code's r²SCAN. Only the shift depends on a structure that a learned potential relaxed."]}, "run_times": {"this_property": ["Our DFT code, r²SCAN single point with band energies (8 atoms, 360 k-points, bands at 112 k-points): 23 s on 4 vCPUs (AMD EPYC).", "Our DFT code, r²SCAN single point with band energies, 4 runs (8 atoms, 360 k-points): from 13 s (bands at 735 k-points) to 21 s (bands at 320 k-points) on 16 vCPUs, summing to 67 s.", "BoltzTraP2, band interpolation and Boltzmann transport, 3 runs (8 atoms, 4 bands): from 12 s (283 irreducible k-points) to 13 s (112 irreducible k-points) on 4 vCPUs (AMD EPYC), summing to 37 s.", "Together these used 22 vCPU-minutes."]}}